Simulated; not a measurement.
{"material": "Pd(001) on BN(110) (zinc blende structure)", "family": "metal films on covalent crystals", "design": {"metal": "Pd(001)", "substrate": "cBN(110)"}, "interface": "Pd(001) on BN(110) (zinc blende structure)", "metal_structure": "fcc", "model": "A clean film on a clean face, at 0 K. It is strained to a common cell with at least six of its atoms to a layer, and never to a smaller one or a multiple of that, even where the two lattices match, so it usually meets the face at many different sites. The work of adhesion is the work to part them, or twice the metal's surface energy if that is less. The contact angle follows from it by the Young–Dupré equation.", "method": "r²SCAN+rVV10 with PAW at 450 eV, in the DFT code. The learned potential PET-MAD searched for the face's reconstruction and the film's placing, and DFT relaxed the lowest that it found, with the ceramic's lower half held and the film's outer layers rigid. There is no dipole correction. Each material's crystal and surface energy, and an insulator's band edges, were calculated once beforehand, and aren't among this design's timed runs.", "check_against_measurements": {"summary": "This method failed its check. The work of adhesion was compared with published wetting, mostly read at second hand. Nearly all is of liquid drops, whose works were divided by 0.78, the median ratio of the liquids' measured tensions to the calculated surface energies. On 27 pairs, changes were 0.65 J/m² off, where 0.45 was allowed and predicting none gives 0.61, and the values were 0.7 J/m² too high on average, perhaps because the measured faces were oxidised. Changes of metal on one crystal were 0.44 off, against 0.70, and changes of crystal 0.92, against 0.36. The angle was not scored, and the height and the barrier are unchecked. Only six of the listed crystals were compared, and no film of Sb, Bi or a compound.", "properties": {}}, "work_of_adhesion_J_per_m2": 1.82, "work_to_part_J_per_m2": 1.82, "work_to_part_before_sides_relax_J_per_m2": 2.55, "work_to_part_by_PET_MAD_J_per_m2": 1.25, "given_back_as_sides_relax_J_per_m2": {"film": 0.1, "ceramic": 0.63}, "contact_angle_degrees": 98, "metal_surface_energy_J_per_m2": 2.1, "ceramic_surface_energy_mean_of_both_faces_J_per_m2": 3.31, "first_layer_above_highest_ceramic_atom_angstrom": 1.88, "first_layer_to_nearest_ceramic_atom": {"Pd–B": {"least_angstrom": 2.15, "mean_angstrom": 2.31, "film_atoms": 6, "film_atoms_near_the_least": 5, "near_means_within_angstrom": 0.35}, "Pd–N": {"least_angstrom": 2.11, "mean_angstrom": 2.27, "film_atoms": 6, "film_atoms_near_the_least": 6, "near_means_within_angstrom": 0.35}}, "in_the_top_angstrom_of_a_cell_of_the_bare_face": "1 N and 1 B", "area_angstrom2": 46.0, "film_principal_strains": [0.0362, -0.0231], "angle_as_laid_between_film_shortest_in_plane_bond_and_face_shortest_repeat_degrees": 25.2, "k_mesh": [4, 4, 1], "electron_barrier_with_HSE06_edges_eV": 3.18, "ceramic_HSE06_gap_on_its_mesh_eV": 5.8, "barrier_range_over_the_middle_atoms_eV": 0.26, "barrier_definition": "The bulk's HSE06 conduction edge, lined up on the electrostatic potential at the slab's middle atoms, less the slab's r²SCAN+rVV10 Fermi level. The range is the span of those atoms' line-ups. That span is between single sites of a thin, relaxed slab, and isn't the mean's error. In 173 test designs the innermost atoms alone moved the mean by at most about 0.25 eV.", "bulk_HSE06_and_r2SCAN_edges_seconds_on_16_CPUs": 7, "structure_relaxed_by_PET_MAD": {"cell_angstrom": [[-5.101, 3.607, 0.0], [-2.55, -7.213, 0.0], [0.0, 0.0, 26.451]], "elements": ["B", "B", "B", "B", "B", "N", "N", "N", "N", "N", "B", "B", "B", "B", "B", "N", "N", "N", "N", "N", "B", "B", "B", "B", "B", "N", "N", "N", "N", "N", "B", "B", "B", "B", "B", "N", "N", "N", "N", "N", "B", "B", "B", "B", "B", "N", "N", "N", "N", "N", "B", "B", "B", "B", "B", "N", "N", "N", "N", "N", "B", "B", "B", "B", "B", "N", "N", "N", "N", "N", "Pd", "Pd", "Pd", "Pd", "Pd", "Pd", "Pd", "Pd", "Pd", "Pd", "Pd", "Pd", "Pd", "Pd", "Pd", "Pd", "Pd", "Pd", "Pd", "Pd", "Pd", "Pd", "Pd", "Pd"], "positions_angstrom": [[-3.825, -1.991, 5.712], [-3.825, 1.615, 5.712], [-1.275, -1.991, 5.712], [-3.825, -5.598, 5.712], [-6.375, -1.991, 5.712], [-5.1, -2.654, 5.5], [-5.1, 0.953, 5.5], [-2.55, -2.654, 5.5], [-2.55, 0.953, 5.5], [-2.55, -6.26, 5.5], [-5.1, -3.619, 6.72], [-5.1, -0.013, 6.72], [-2.55, -3.619, 6.72], [-2.55, -0.013, 6.72], [-5.1, 3.594, 6.72], [-3.825, -0.888, 6.745], [-6.375, -4.495, 6.745], [-1.275, -0.888, 6.745], [-3.825, -4.495, 6.745], [-6.375, -0.888, 6.745], [-3.825, -1.813, 8.065], [-3.825, 1.793, 8.065], [-1.275, -1.813, 8.065], [-3.825, -5.42, 8.065], [-6.376, -1.813, 8.065], [-5.1, -2.712, 8.053], [-5.1, 0.895, 8.053], [-2.55, -2.712, 8.053], [-2.55, 0.895, 8.053], [-2.55, -6.318, 8.053], [-5.101, -3.607, 9.327], [-5.101, 0.0, 9.327], [-2.55, -3.607, 9.327], [-2.55, 0.0, 9.327], [0.0, 0.0, 9.327], [-3.826, -0.902, 9.327], [-3.826, 2.705, 9.327], [-1.275, -0.902, 9.327], [-3.826, -4.508, 9.327], [-6.376, -0.902, 9.327], [-3.827, -1.805, 10.597], [-3.827, 1.796, 10.594], [-1.274, -1.809, 10.596], [-3.824, -5.418, 10.58], [-6.375, -1.801, 10.592], [-5.103, -2.702, 10.597], [-5.1, 0.901, 10.608], [-2.551, -2.703, 10.61], [-2.55, 0.894, 10.607], [-2.551, -6.315, 10.603], [-5.111, -3.611, 11.875], [-5.092, -0.001, 11.902], [-2.551, -3.603, 11.905], [-2.551, -0.028, 11.897], [-5.098, 3.579, 11.895], [-3.835, -0.889, 11.9], [-6.376, -4.501, 11.88], [-1.272, -0.903, 11.908], [-3.828, -4.479, 11.886], [-6.369, -0.871, 11.9], [-3.87, -1.899, 13.092], [-3.798, 1.744, 13.089], [-1.264, -1.928, 13.064], [-3.813, -5.55, 12.922], [-6.382, -1.926, 13.004], [-5.133, -2.71, 13.108], [-5.065, 0.934, 13.156], [-2.57, -2.649, 13.132], [-2.524, 0.953, 13.106], [-2.559, -6.248, 13.08], [-5.736, -4.216, 14.886], [-9.714, -3.068, 15.124], [-8.307, -5.338, 15.154], [-7.042, -7.898, 14.922], [-10.761, -6.658, 15.152], [-7.042, -1.812, 15.111], [-5.088, -2.417, 17.022], [-8.965, -1.193, 17.064], [-7.679, -3.59, 17.07], [-6.401, -5.977, 17.035], [-10.224, -4.8, 17.09], [-8.912, -7.265, 17.065], [-5.754, -4.205, 19.005], [-9.58, -3.002, 19.005], [-8.305, -5.407, 19.005], [-7.03, -7.811, 19.005], [-10.855, -6.609, 19.005], [-7.03, -1.8, 19.005], [-5.117, -2.401, 20.951], [-8.942, -1.199, 20.951], [-7.667, -3.604, 20.951], [-6.392, -6.008, 20.951], [-10.218, -4.806, 20.951], [-8.942, -7.21, 20.951]]}, "structure_relaxed_by_DFT": {"cell_angstrom": [[-5.101, 3.607, 0.0], [-2.55, -7.213, 0.0], [0.0, 0.0, 26.451]], "elements": ["B", "B", "B", "B", "B", "N", "N", "N", "N", "N", "B", "B", "B", "B", "B", "N", "N", "N", "N", "N", "B", "B", "B", "B", "B", "N", "N", "N", "N", "N", "B", "B", "B", "B", "B", "N", "N", "N", "N", "N", "B", "B", "B", "B", "B", "N", "N", "N", "N", "N", "B", "B", "B", "B", "B", "N", "N", "N", "N", "N", "B", "B", "B", "B", "B", "N", "N", "N", "N", "N", "Pd", "Pd", "Pd", "Pd", "Pd", "Pd", "Pd", "Pd", "Pd", "Pd", "Pd", "Pd", "Pd", "Pd", "Pd", "Pd", "Pd", "Pd", "Pd", "Pd", "Pd", "Pd", "Pd", "Pd"], "positions_angstrom": [[-3.825, -1.991, 5.712], [-3.825, 1.615, 5.712], [-1.275, -1.991, 5.712], [-3.825, -5.598, 5.712], [-6.375, -1.991, 5.712], [-5.1, -2.654, 5.5], [-5.1, 0.953, 5.5], [-2.55, -2.654, 5.5], [-2.55, 0.953, 5.5], [-2.55, -6.26, 5.5], [-5.1, -3.619, 6.72], [-5.1, -0.013, 6.72], [-2.55, -3.619, 6.72], [-2.55, -0.013, 6.72], [-5.1, 3.594, 6.72], [-3.825, -0.888, 6.745], [-6.375, -4.495, 6.745], [-1.275, -0.888, 6.745], [-3.825, -4.495, 6.745], [-6.375, -0.888, 6.745], [-3.825, -1.813, 8.065], [-3.825, 1.793, 8.065], [-1.275, -1.813, 8.065], [-3.825, -5.42, 8.065], [-6.376, -1.813, 8.065], [-5.1, -2.712, 8.053], [-5.1, 0.895, 8.053], [-2.55, -2.712, 8.053], [-2.55, 0.895, 8.053], [-2.55, -6.318, 8.053], [-5.101, -3.607, 9.327], [-5.101, 0.0, 9.327], [-2.55, -3.607, 9.327], [-2.55, 0.0, 9.327], [0.0, 0.0, 9.327], [-3.826, -0.902, 9.327], [-3.826, 2.705, 9.327], [-1.275, -0.902, 9.327], [-3.826, -4.508, 9.327], [-6.376, -0.902, 9.327], [-3.826, -1.807, 10.605], [-3.828, 1.794, 10.602], [-1.274, -1.813, 10.604], [-3.823, -5.423, 10.586], [-6.374, -1.806, 10.6], [-5.101, -2.705, 10.596], [-5.101, 0.899, 10.608], [-2.55, -2.706, 10.609], [-2.549, 0.894, 10.605], [-2.55, -6.316, 10.602], [-5.11, -3.617, 11.882], [-5.092, -0.006, 11.912], [-2.55, -3.61, 11.914], [-2.552, -0.032, 11.906], [-5.098, 3.577, 11.904], [-3.833, -0.892, 11.897], [-6.377, -4.503, 11.877], [-1.273, -0.904, 11.905], [-3.824, -4.485, 11.884], [-6.37, -0.877, 11.903], [-3.867, -1.882, 13.101], [-3.799, 1.754, 13.093], [-1.27, -1.916, 13.071], [-3.812, -5.539, 12.939], [-6.375, -1.916, 13.027], [-5.127, -2.716, 13.103], [-5.067, 0.936, 13.154], [-2.569, -2.652, 13.128], [-2.526, 0.952, 13.099], [-2.558, -6.253, 13.089], [-5.758, -4.202, 14.866], [-9.689, -3.066, 15.107], [-8.296, -5.337, 15.124], [-7.032, -7.872, 14.908], [-10.798, -6.658, 15.125], [-7.034, -1.781, 15.082], [-5.102, -2.404, 16.995], [-8.969, -1.182, 17.042], [-7.684, -3.587, 17.041], [-6.394, -5.976, 17.004], [-10.233, -4.798, 17.054], [-8.915, -7.243, 17.035], [-5.757, -4.199, 18.951], [-9.583, -2.997, 18.951], [-8.308, -5.401, 18.951], [-7.032, -7.806, 18.951], [-10.858, -6.603, 18.951], [-7.032, -1.794, 18.951], [-5.12, -2.396, 20.897], [-8.945, -1.193, 20.897], [-7.67, -3.598, 20.897], [-6.395, -6.002, 20.897], [-10.22, -4.8, 20.897], [-8.945, -7.204, 20.897]]}, "run_times": ["search of a film's placings with PET-MAD (94 atoms): 56 s on 16 vCPUs (AMD EPYC).", "r²SCAN+rVV10 relaxation of a slab, 5 runs (24 to 94 atoms): 43 to 237 s each on 16 vCPUs (AMD EPYC, Intel Xeon).", "r²SCAN+rVV10 levels of a slab (94 atoms): 47 s on 16 vCPUs (AMD EPYC)."]}